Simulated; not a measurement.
{"material": "W(110) on MgWO₄(010) (wolframite structure)", "family": "metal films on oxides and halides", "design": {"metal": "W(110)", "substrate": "MgWO4(010)"}, "interface": "W(110) on MgWO₄(010) (wolframite structure)", "metal_structure": "bcc", "model": "A clean film on a clean face, at 0 K. It is strained to a common cell with at least six of its atoms to a layer, and never to a smaller one or a multiple of that, even where the two lattices match, so it usually meets the face at many different sites. The work of adhesion is the work to part them, or twice the metal's surface energy if that is less. The contact angle follows from it by the Young–Dupré equation.", "method": "r²SCAN+rVV10 with PAW at 450 eV, in the DFT code. The learned potential PET-MAD searched for the face's reconstruction and the film's placing, and DFT relaxed the lowest that it found, with the ceramic's lower half held and the film's outer layers rigid. There is no dipole correction. Each material's crystal and surface energy, and an insulator's band edges, were calculated once beforehand, and aren't among this design's timed runs.", "check_against_measurements": {"summary": "The work of adhesion was compared with published wetting, mostly read at second hand (Harding 1970, Ogino 1973, Li 1992, Gladkikh 2015, and others). Nearly all is of liquid drops, whose works were divided by 0.78, the median ratio of the liquids' measured tensions to the calculated surface energies. On 46 pairs, changes were 0.73 J/m² off, against 0.84 for predicting none, but changes of substrate alone were no better than predicting none, and Fe, Co and Ni on silica came out about 1 J/m² too low. So the least change is supported only for a change of metal. A single contact angle, fitted to all pairs, does better, at 0.60. Pairs that reacted in the laboratory were left out, though some are allowed here, such as Ti on MgO. The angle was not scored, and the height and the barrier are unchecked. Three pairs that were found later, on Y₂O₃ and BaTiO₃, were missed by 0.4 to 0.6 J/m², and leave those figures nearly as they are. Only 16 of the listed crystals were compared, so the rest are unchecked, as are films of Sb, Bi and compounds.", "properties": {"work of adhesion": {"bar": "missed, with an error in a change of 0.73 J/m² where at most 0.45 was allowed, and 73% of signs right where 80% were needed", "least_change_taken_as_resolved": "0.8 J/m²"}}, "failed": {"a work of adhesion's change between two substrates": "an error in a change of 0.68 J/m², against a bar of 0.45 and 0.60 for predicting no change"}}, "warnings": ["A barrier below about 1 eV may be no barrier at all, since r²SCAN's Fermi level stops near its own conduction edge, which lies up to 0.8 eV below HSE06's.", "There is no Hubbard U, and no spin unless the metal is a magnet, so electrons that pass to the oxide's cations are poorly described."], "work_of_adhesion_J_per_m2": 1.17, "work_to_part_J_per_m2": 1.17, "work_to_part_before_sides_relax_J_per_m2": 2.09, "work_to_part_by_PET_MAD_J_per_m2": 0.72, "given_back_as_sides_relax_J_per_m2": {"film": 0.11, "ceramic": 0.81}, "contact_angle_degrees": 134, "metal_surface_energy_J_per_m2": 3.91, "ceramic_surface_energy_mean_of_both_faces_J_per_m2": 0.84, "first_layer_above_highest_ceramic_atom_angstrom": 1.65, "first_layer_to_nearest_ceramic_atom": {"W–O": {"least_angstrom": 2.11, "mean_angstrom": 2.38, "film_atoms": 10, "film_atoms_near_the_least": 7, "near_means_within_angstrom": 0.35}, "W–Mg": {"least_angstrom": 2.96, "mean_angstrom": 3.19, "film_atoms": 10, "film_atoms_near_the_least": 8, "near_means_within_angstrom": 0.35}, "W–W": {"least_angstrom": 3.56, "mean_angstrom": 3.82, "film_atoms": 10, "film_atoms_near_the_least": 7, "near_means_within_angstrom": 0.35}}, "in_the_top_angstrom_of_a_cell_of_the_bare_face": "2 O and 1 Mg", "area_angstrom2": 68.8, "film_principal_strains": [0.0234, -0.049], "angle_as_laid_between_film_shortest_in_plane_bond_and_face_shortest_repeat_degrees": 0.0, "k_mesh": [4, 3, 1], "electron_barrier_with_HSE06_edges_eV": 0.54, "ceramic_HSE06_gap_on_its_mesh_eV": 4.88, "barrier_range_over_the_middle_atoms_eV": 0.43, "barrier_definition": "The bulk's HSE06 conduction edge, lined up on the electrostatic potential at the slab's middle atoms, less the slab's r²SCAN+rVV10 Fermi level. The range is the span of those atoms' line-ups. That span is between single sites of a thin, relaxed slab, and isn't the mean's error. In 173 test designs the innermost atoms alone moved the mean by at most about 0.25 eV.", "bulk_HSE06_and_r2SCAN_edges_seconds_on_16_CPUs": 31, "crystals": ["MgWO₄ is indexed in P2/c, with a = 4.668 Å, b = 5.663 Å, c = 4.911 Å, β = 90.5°, as DFT relaxed it. It started from the Crystallography Open Database's entry 9013903, which PET-MAD relaxed first."], "structure_relaxed_by_PET_MAD": {"cell_angstrom": [[-4.949, 4.668, 0.0], [-4.834, -9.337, 0.0], [0.0, 0.0, 29.928]], "elements": ["O", "O", "O", "O", "O", "O", "Mg", "Mg", "Mg", "W", "W", "W", "O", "O", "O", "O", "O", "O", "O", "O", "O", "O", "O", "O", "W", "W", "W", "Mg", "Mg", "Mg", "O", "O", "O", "O", "O", "O", "O", "O", "O", "O", "O", "O", "Mg", "Mg", "Mg", "W", "W", "W", "O", "O", "O", "O", "O", "O", "O", "O", "O", "O", "O", "O", "W", "W", "W", "Mg", "Mg", "Mg", "O", "O", "O", "O", "O", "O", "W", "W", "W", "W", "W", "W", "W", "W", "W", "W", "W", "W", "W", "W", "W", "W", "W", "W", "W", "W", "W", "W", "W", "W", "W", "W", "W", "W", "W", "W", "W", "W", "W", "W", "W", "W", "W", "W", "W", "W"], "positions_angstrom": [[-6.975, -3.45, 5.506], [-2.103, 1.219, 5.506], [-2.065, -3.45, 5.506], [-5.238, -1.196, 5.5], [-5.2, -5.864, 5.5], [-5.276, 3.472, 5.5], [-8.542, -4.656, 6.029], [-3.67, 0.012, 6.029], [-3.632, -4.656, 6.029], [-6.108, -2.318, 6.571], [-6.07, -6.986, 6.571], [-6.146, 2.351, 6.571], [-4.56, -8.025, 7.076], [-4.637, 1.311, 7.076], [-4.599, -3.357, 7.076], [-7.623, -1.295, 7.076], [-7.585, -5.964, 7.076], [-2.712, -1.295, 7.076], [-5.192, -1.312, 8.261], [-5.154, -5.981, 8.261], [-5.231, 3.356, 8.261], [-7.042, -3.351, 8.265], [-2.169, 1.317, 8.265], [-2.131, -3.351, 8.265], [-8.571, -2.337, 8.715], [-3.699, 2.331, 8.715], [-3.661, -2.337, 8.715], [-6.1, -4.668, 9.537], [-1.228, -0.0, 9.537], [-6.138, 0.0, 9.537], [-7.842, -1.134, 9.818], [-7.804, -5.802, 9.818], [-2.931, -1.134, 9.818], [-4.358, -8.203, 9.818], [-4.434, 1.134, 9.818], [-4.396, -3.535, 9.818], [-6.87, -3.508, 11.251], [-1.982, 1.13, 11.212], [-1.948, -3.553, 11.209], [-5.402, -1.125, 11.249], [-5.322, -5.822, 11.198], [-5.409, 3.512, 11.181], [-8.553, -4.667, 11.379], [-3.679, -0.007, 11.44], [-3.65, -4.679, 11.444], [-6.182, -2.284, 12.352], [-6.057, -7.011, 12.295], [-1.182, -2.352, 12.283], [-4.543, -8.094, 12.756], [-4.6, 1.304, 12.808], [-4.628, -3.411, 12.787], [-7.714, -1.34, 12.85], [-7.583, -5.91, 12.71], [-2.734, -1.319, 12.773], [-5.198, -1.308, 13.967], [-5.179, -6.082, 13.971], [-5.254, 3.379, 13.884], [-7.023, -3.335, 14.057], [-2.2, 1.324, 13.923], [-2.084, -3.415, 13.918], [-3.742, -7.257, 14.441], [-3.621, 2.521, 14.298], [-3.667, -2.426, 14.268], [-5.959, -4.655, 15.076], [-1.438, -0.131, 15.016], [-5.789, 0.236, 15.051], [-8.398, -1.613, 16.054], [-7.617, -5.758, 15.538], [-2.899, -1.39, 15.605], [-4.597, -8.464, 15.554], [-4.376, 1.57, 15.718], [-4.418, -3.453, 15.6], [-4.873, -3.41, 17.627], [-7.326, -2.54, 17.696], [-7.316, -5.35, 17.59], [-7.291, -8.119, 17.826], [-9.776, -1.494, 17.728], [-9.8, -4.316, 17.586], [-9.782, -7.169, 17.66], [-9.788, -10.003, 17.846], [-12.23, -6.201, 17.62], [-7.32, 0.321, 17.793], [-3.663, -2.507, 19.94], [-6.129, -1.598, 19.943], [-6.108, -4.376, 19.938], [-6.084, -7.168, 19.921], [-8.605, -0.637, 19.934], [-8.563, -3.456, 19.889], [-8.563, -6.209, 19.905], [-8.522, -9.034, 19.956], [-11.005, -5.309, 19.941], [-10.998, -8.08, 19.933], [-4.89, -3.437, 22.192], [-7.353, -2.503, 22.192], [-7.33, -5.304, 22.192], [-7.308, -8.105, 22.192], [-9.816, -1.569, 22.192], [-9.793, -4.37, 22.192], [-9.77, -7.171, 22.192], [-9.748, -9.972, 22.192], [-12.234, -6.238, 22.192], [-7.376, 0.298, 22.192], [-3.67, -2.503, 24.428], [-6.133, -1.569, 24.428], [-6.11, -4.37, 24.428], [-6.088, -7.171, 24.428], [-8.596, -0.636, 24.428], [-8.573, -3.437, 24.428], [-8.55, -6.238, 24.428], [-8.528, -9.038, 24.428], [-11.013, -5.304, 24.428], [-10.99, -8.105, 24.428]]}, "structure_relaxed_by_DFT": {"cell_angstrom": [[-4.949, 4.668, 0.0], [-4.834, -9.337, 0.0], [0.0, 0.0, 29.928]], "elements": ["O", "O", "O", "O", "O", "O", "Mg", "Mg", "Mg", "W", "W", "W", "O", "O", "O", "O", "O", "O", "O", "O", "O", "O", "O", "O", "W", "W", "W", "Mg", "Mg", "Mg", "O", "O", "O", "O", "O", "O", "O", "O", "O", "O", "O", "O", "Mg", "Mg", "Mg", "W", "W", "W", "O", "O", "O", "O", "O", "O", "O", "O", "O", "O", "O", "O", "W", "W", "W", "Mg", "Mg", "Mg", "O", "O", "O", "O", "O", "O", "W", "W", "W", "W", "W", "W", "W", "W", "W", "W", "W", "W", "W", "W", "W", "W", "W", "W", "W", "W", "W", "W", "W", "W", "W", "W", "W", "W", "W", "W", "W", "W", "W", "W", "W", "W", "W", "W", "W", "W"], "positions_angstrom": [[-6.975, -3.45, 5.506], [-2.103, 1.219, 5.506], [-2.065, -3.45, 5.506], [-5.238, -1.196, 5.5], [-5.2, -5.864, 5.5], [-5.276, 3.472, 5.5], [-8.542, -4.656, 6.029], [-3.67, 0.012, 6.029], [-3.632, -4.656, 6.029], [-6.108, -2.318, 6.571], [-6.07, -6.986, 6.571], [-6.146, 2.351, 6.571], [-4.56, -8.025, 7.076], [-4.637, 1.311, 7.076], [-4.599, -3.357, 7.076], [-7.623, -1.295, 7.076], [-7.585, -5.964, 7.076], [-2.712, -1.295, 7.076], [-5.192, -1.312, 8.261], [-5.154, -5.981, 8.261], [-5.231, 3.356, 8.261], [-7.042, -3.351, 8.265], [-2.169, 1.317, 8.265], [-2.131, -3.351, 8.265], [-8.571, -2.337, 8.715], [-3.699, 2.331, 8.715], [-3.661, -2.337, 8.715], [-6.1, -4.668, 9.537], [-1.228, 0.0, 9.537], [-6.138, 0.0, 9.537], [-7.842, -1.134, 9.818], [-7.804, -5.802, 9.818], [-2.931, -1.134, 9.818], [-4.358, -8.203, 9.818], [-4.434, 1.134, 9.818], [-4.396, -3.535, 9.818], [-6.871, -3.505, 11.222], [-1.992, 1.134, 11.171], [-1.952, -3.549, 11.194], [-5.396, -1.126, 11.22], [-5.323, -5.816, 11.168], [-5.412, 3.513, 11.161], [-8.55, -4.67, 11.419], [-3.678, -0.007, 11.476], [-3.657, -4.669, 11.485], [-6.188, -2.276, 12.34], [-6.057, -7.019, 12.272], [-1.178, -2.353, 12.285], [-4.558, -8.089, 12.72], [-4.608, 1.299, 12.781], [-4.641, -3.399, 12.771], [-7.703, -1.318, 12.824], [-7.57, -5.919, 12.697], [-2.729, -1.317, 12.752], [-5.213, -1.282, 13.951], [-5.18, -6.064, 13.955], [-5.244, 3.383, 13.874], [-7.046, -3.345, 14.018], [-2.19, 1.307, 13.895], [-2.086, -3.402, 13.917], [-3.752, -7.228, 14.432], [-3.612, 2.496, 14.302], [-3.679, -2.402, 14.261], [-5.985, -4.644, 15.057], [-1.406, -0.126, 15.012], [-5.835, 0.229, 15.079], [-8.357, -1.662, 16.052], [-7.613, -5.78, 15.542], [-2.918, -1.367, 15.586], [-4.58, -8.452, 15.542], [-4.36, 1.565, 15.712], [-4.427, -3.445, 15.572], [-4.862, -3.419, 17.633], [-7.308, -2.536, 17.703], [-7.314, -5.342, 17.609], [-7.297, -8.112, 17.827], [-9.777, -1.506, 17.743], [-9.79, -4.323, 17.621], [-9.782, -7.166, 17.67], [-9.757, -10.003, 17.837], [-12.232, -6.216, 17.634], [-7.328, 0.312, 17.786], [-3.656, -2.508, 19.938], [-6.117, -1.593, 19.929], [-6.101, -4.368, 19.925], [-6.081, -7.168, 19.915], [-8.599, -0.632, 19.93], [-8.553, -3.451, 19.893], [-8.555, -6.209, 19.906], [-8.51, -9.038, 19.95], [-10.998, -5.312, 19.927], [-10.989, -8.083, 19.924], [-4.88, -3.435, 22.188], [-7.343, -2.501, 22.188], [-7.32, -5.302, 22.188], [-7.297, -8.103, 22.188], [-9.806, -1.568, 22.188], [-9.783, -4.369, 22.188], [-9.76, -7.17, 22.188], [-9.737, -9.97, 22.188], [-12.223, -6.236, 22.188], [-7.366, 0.3, 22.188], [-3.66, -2.501, 24.423], [-6.123, -1.568, 24.423], [-6.1, -4.368, 24.423], [-6.077, -7.17, 24.423], [-8.586, -0.634, 24.423], [-8.563, -3.435, 24.423], [-8.54, -6.236, 24.423], [-8.517, -9.037, 24.423], [-11.003, -5.302, 24.423], [-10.98, -8.103, 24.423]]}, "notes_on_the_results": {"warnings": ["The ceramic's top, from which the height is taken, is at its highest O, and 0.54 Å above the bare face's. Of the atoms in its outer 1 Å, 2 of 6 O have risen by 0.21 to 0.54 Å and 1 of 3 Mg has risen by 0.10 Å. The rest have kept their heights within 0.1 Å."]}, "run_times": ["search of a film's placings with PET-MAD (112 atoms): 99 s on 16 vCPUs (AMD EPYC).", "r²SCAN+rVV10 relaxation of a slab, 5 runs (40 to 112 atoms): 34 to 582 s each on 16 vCPUs (AMD EPYC, Intel Xeon).", "r²SCAN+rVV10 levels of a slab (112 atoms): 92 s on 16 vCPUs (AMD EPYC)."]}